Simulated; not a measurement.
{"title": "On fluorinated β-Ga₂O₃(010), with 11.6 F per nm², AlCl(CH₃)₂ hands one CH₃ to one Ga atom, and leaves with one of the surface's halogen atoms", "sort": "barrier of a ligand exchange", "process": "A model of a step in thermal atomic layer etching. Materials and reagents are varied systematically, so this pair needn't be a known or workable etch.", "equation": "F* + AlCl(CH₃)₂ → CH₃* + AlFCl(CH₃)", "notation": "A star marks what is bound to the surface. Each gas is the one written molecule, though some would condense or form dimers, as those of Al and Ga do strongly.", "surface": "fluorinated β-Ga₂O₃(010), with 11.6 F per nm². The reacting atom is one of the top Ga atoms, chosen for its bonds to F. It starts with 3 F and 2 O as neighbours, of which no F is terminal. Only paths that hand the ligand to that atom were searched.", "series": [{"series": "On fluorides and fluorinated surfaces, AlCl(CH₃)₂ hands one CH₃ to a metal atom, and leaves with one of the surface's halogen atoms", "what_changes": "the surface", "here": "fluorinated β-Ga₂O₃(010), with 11.6 F per nm²"}, {"series": "On fluorinated β-Ga₂O₃(010), with 11.6 F per nm², a reagent hands one CH₃ to one Ga atom, and leaves with one of the surface's halogen atoms", "what_changes": "the reagent", "here": "AlCl(CH₃)₂"}, {"series": "On fluorinated β-Ga₂O₃(010), with 11.6 F per nm², a compound of Al hands one CH₃ to one Ga atom, and leaves with one of the surface's halogen atoms", "what_changes": "the ligands that stay", "here": "AlCl(CH₃)₂"}, {"series": "On fluorinated β-Ga₂O₃(010), with 11.6 F per nm², AlCl(CH₃)₂ hands one CH₃ after another to one Ga atom", "what_changes": "the number that the atom has already", "here": 0}], "method": {"slab": "The slab was cut from the bulk crystal, with 6 planes, of which the lowest 2 are held. Some of the top layer's O were each exchanged for two F, at places that were sought with the learned potential PET-MAD and ranked in r²SCAN+rVV10. Its back has the same ending, which is held too. For this record DFT relaxed all but the 48 held atoms of the slab's 136 (Ga₄₈O₅₆F₃₂), in a periodic cell of 11.59 by 12.21 Å at 104° (1.37 nm²) that is 27.5 Å high.", "dft": "Plane-wave PAW DFT, with a cutoff of 570 eV (around which the plane waves fade out), the Γ point alone, Gaussian smearing of 0.02 eV and a dipole correction. Each gas is one molecule in a box, at the same cutoff. Structures were converged on r²SCAN+rVV10's own forces, to 0.03 eV/Å unless a doubt says otherwise, by our optimiser, in which a learned potential only chooses the next point. Each energy is then a single point with a search for lower electronic states, magnetic ones included. The values in HSE06-D3(BJ), rev-vdW-DF2, RPBE and ωB97M-V are such single points on r²SCAN+rVV10's structures, and not those methods' own minima or saddles. RPBE has no dispersion term, so can put a state that dispersion binds, as it does a large adsorbed molecule, far too high.", "search": "Paths were searched with the potential PET-MAD (PET-MAD-S 1.6, learned from r²SCAN without spin), with D3(BJ) added. From 32 choices of reacting atoms it relaxed 210 poses with the bonds half made, tried to climb from 44 of them to saddles, and drove the bonds from 20 other starts, and found 27 paths, repeats included. The choices were of these sorts: Al goes to a terminal F that isn't bonded to that Ga atom; Al goes to a bridging F of the same Ga atom; Al goes to a bridging F that isn't bonded to that Ga atom. 2 of the lowest paths were then tried in DFT. The record gives one that runs downhill from the gas if there is one, and otherwise the lowest, preferring those without side reactions. Each saddle has a negative curvature in DFT, and was followed down on both sides. A lower path, or another reaction altogether, may exist. Any barrier between the gas and the path's start wasn't searched for in DFT. Where a path's products lie above its saddle, it was ranked mostly by their energy in the potential. DFT relaxed the adsorbed complex from a given start, which came from a separate calculation of this gas's adsorption anywhere on this face.", "zero_point_terms": "They are harmonic, from the vibrations of 9 atoms at and around the reacting bonds, with all the others held. None is given for a value whose free molecule isn't wholly among those atoms.", "warnings": "The optimiser's points go through the program's interface for dynamics, which can warn of a trajectory's energy whenever the search jumps to an unrelated structure. A real change of electronic state at a given structure shows against its single point, and is then listed as a doubt."}, "known_errors": ["This sort missed our check against the temperatures at which chlorosilanes begin to exchange Cl for F on fluoride powders, which tests only an order. Over 14 cases, the path's highest point over the free reagent in r²SCAN+rVV10 put 16 of 22 like pairs (73%) in the measured order, where the mark was 75% and chance gives 50%. No other reagent or sort of surface was tested. Si(CH₃)₄, which doesn't react, lay above SiCl₄ on 5 of the 5 fluorides that have both values, where the mark was 5 of 6. No single step's measured barrier was found.", "A search with twice the effort and another seed led DFT to a highest saddle or a product over 0.1 eV lower in 8 of 28 repeated cases (by up to 1.19 eV), and to another sort of outcome in 3. On bare oxides alone, it found a lower one in 4 of 7. A finer k-mesh changed 14 cases' energies by 0.003 eV on average (0.4% of their mean size), and by at most 0.01.", "Molecules and crystals passed our check of the changes between like cases, against measured or tabulated enthalpies, which include the vibrations that these energies lack. r²SCAN+rVV10's mean errors, with their shares of the enthalpies' mean size, were 0.17 eV (5%) for 19 sublimations of halides, 0.10 eV (9%) for 13 gaseous dimers and adducts, 0.31 eV (33%) for 9 gas reactions that each exchange two to four F for Cl (half of it from InF₃ alone) and 0.33 eV (35%) for 4 reactions that form gaseous acetylacetonates. In the first two groups its values mostly lie above the enthalpies. On r²SCAN+rVV10's structures the four shares were 4, 8, 50 and 52% in HSE06-D3(BJ); 11, 10, 39 and 46% in rev-vdW-DF2; 43, 42, 41 and 53% in RPBE; 4, 5, 35 and 24% in ωB97M-V.", "Energies are electronic ones, extrapolated to no smearing, with no zero-point, thermal or entropy terms and no spin–orbit coupling. They hold for this slab and coverage, and the slab's size wasn't varied for this case.", "No deeper bound state was searched for in this case."], "doubts": ["Some of these results are doubtful; see the notes after them."], "reacting_bonds": {"site_and_mechanism": "Al goes to a bridging F that isn't bonded to that Ga atom", "bonds_to_form": ["C139–Ga125", "Al137–F130"], "bonds_to_break": ["Al137–C139"], "bonds_free_to_break_or_stay": ["F130–Ga127", "F130–Ga128"]}, "outcome": "One saddle was found on the path. The step's largest rise is from the path's end to the products apart.", "values": [{"quantity": "barrier, for a later part of the step"}, {"quantity": "saddle's energy from the gas, for a later part of the step"}, {"quantity": "reverse barrier, for a part of the step"}, {"quantity": "largest rise", "definition": "Each method's own largest rise from one state to a later one, between the reactants and the products, among the states that it calculated. In r²SCAN+rVV10 it's from the path's end to the products apart.", "eV": {"r²SCAN+rVV10": 1.89, "HSE06-D3(BJ)": 1.57, "rev-vdW-DF2": 1.28, "RPBE": 0.12, "ωB97M-V": 1.81}, "agreement": "The slab's 4 methods with dispersion span 0.61 eV, or 32% of r²SCAN+rVV10's value."}, {"quantity": "adsorption energy", "definition": "The energy of the adsorbed complex less that of the reactants apart. It's negative where the gas binds. That state is a chemically bound adduct, with Al137–F134 formed.", "eV": {"r²SCAN+rVV10": -2.44, "HSE06-D3(BJ)": -2.31, "rev-vdW-DF2": -2.02, "RPBE": -0.79, "ωB97M-V": -2.34}, "agreement": "The slab's 4 methods with dispersion agree on the sign, and span 0.42 eV, or 17% of r²SCAN+rVV10's value. RPBE, without dispersion, has the same sign as r²SCAN+rVV10."}, {"quantity": "reaction energy", "definition": "The energy of the products apart less that of the reactants apart. It's negative where the step releases energy. The surface after was relaxed from this path's end, and may not be in its lowest form.", "eV": {"r²SCAN+rVV10": -0.96, "HSE06-D3(BJ)": -1.19, "rev-vdW-DF2": -1.17, "RPBE": -1.32, "ωB97M-V": -0.95}, "agreement": "The slab's 4 methods with dispersion agree on the sign, and span 0.24 eV, or 25% of r²SCAN+rVV10's value. RPBE, without dispersion, has the same sign as r²SCAN+rVV10."}, {"quantity": "reaction energy before anything leaves", "definition": "The energy of the path's end less that of the reactants apart.", "eV": {"r²SCAN+rVV10": -2.85, "HSE06-D3(BJ)": -2.75, "rev-vdW-DF2": -2.45, "RPBE": -0.91, "ωB97M-V": -2.76}, "agreement": "The slab's 4 methods with dispersion agree on the sign, and span 0.40 eV, or 14% of r²SCAN+rVV10's value. RPBE, without dispersion, has the same sign as r²SCAN+rVV10."}, {"quantity": "desorption energy of what leaves", "definition": "The energy of the products apart less that of the path's end. It includes the surface's relaxation afterwards, and no barrier to it was searched for.", "eV": {"r²SCAN+rVV10": 1.89, "HSE06-D3(BJ)": 1.57, "rev-vdW-DF2": 1.28, "RPBE": -0.41, "ωB97M-V": 1.81}, "agreement": "The slab's 4 methods with dispersion agree on the sign, and span 0.61 eV, or 32% of r²SCAN+rVV10's value. RPBE, without dispersion, has the opposite sign to r²SCAN+rVV10."}], "notes": ["In the potential, 1 of the 27 paths that were found reached the product with no saddle.", "No rate is given, since the barrier or the vibrations that were calculated don't support one."], "states": {"about": "All of these are r²SCAN+rVV10's, unless a key names another method. An atom's number is its place in the cell, and a bonded neighbour is any atom within about 1.3 times the sum of the covalent radii, which at a saddle can be a mere contact. Energies count from the surface before the step, with any arriving gas far away. An imaginary wavenumber is from DFT's curvature along a direction that the optimiser's model gave, so its size is a lower limit. Stiff vibrations are the harmonic ones above 1300 cm⁻¹, of the atoms around the reacting bonds alone. A slab's gap and edges are those of the whole thin slab at its k-points, surface states and underside included, so they aren't the material's own. Where a molecule has no bound empty level, its LUMO is a state of its box. The dipole is the whole cell's, and is positive where its positive end is on top. A bond is called parted once it's over a fifth longer than at first, so its atoms can still be bonded neighbours.", "in_order": [{"state": "the surface before the step", "is": "a minimum", "lengths_Å": {"F130–Ga127": 1.98, "F130–Ga128": 1.97}, "bonded_neighbours_Å": {"Ga125": "O102 1.85, O116 1.87, F109 1.93, F131 1.94, F129 1.98", "Ga127": "O103 1.85, O114 1.87, F111 1.93, F131 1.94, F130 1.98", "Ga128": "O104 1.85, O113 1.87, F112 1.93, F132 1.94, F130 1.97", "F130": "Ga128 1.97, Ga127 1.98"}, "bader_charges_e": {"Ga125": 2.11, "Ga127": 2.11, "Ga128": 2.11, "F130": -0.74}, "gap_eV": {"r²SCAN+rVV10": 3.34, "HSE06-D3(BJ)": 4.58}, "band_edges_from_the_vacuum_eV": {"r²SCAN+rVV10": {"highest_filled": -8.92, "lowest_empty": -5.59}, "HSE06-D3(BJ)": {"highest_filled": -9.83, "lowest_empty": -5.24}}, "dipole_e_Å": 0.0}, {"state": "the arriving gas", "is": "a molecule of AlC₂H₆Cl", "lengths_Å": {"Al137–C139": 1.94}, "stiff_vibrations_per_cm": [1442, 1443, 3023, 3087, 3108], "bonded_neighbours_Å": {"Al137": "C143 1.94, C139 1.94, Cl138 2.11", "C139": "H140 1.09, H142 1.09, H141 1.09, Al137 1.94"}, "bader_charges_e": {"Al137": 2.36, "C139": -0.77}, "homo_lumo_gap_eV": {"r²SCAN+rVV10": 5.82, "HSE06-D3(BJ)": 6.49}}, {"state": "the adsorbed complex", "is": "a minimum off the path, the lowest that was found with the gas whole, which may lie at another site", "energy_eV": -2.44, "lengths_Å": {"Al137–C139": 1.92, "Al137–F134": 1.72, "C143–Ga118": 2.15}, "stiff_vibrations_per_cm": [1441, 1446, 3024, 3101, 3106], "bonded_neighbours_Å": {"Ga118": "O116 1.88, O90 1.92, O106 2.01, F122 2.00, F134 2.06, C143 2.15", "F134": "Al137 1.72, Ga118 2.06", "Al137": "F134 1.72, C139 1.92, C143 2.08, Cl138 2.22", "C139": "H141 1.09, H140 1.09, H142 1.09, Al137 1.92", "C143": "H144 1.09, H146 1.10, H145 1.10, Al137 2.08, Ga118 2.15"}, "bader_charges_e": {"Ga118": 1.97, "F134": -0.87, "Al137": 2.46, "C139": -0.79, "C143": -0.79, "sum over the atoms from the gas": 0.43}, "gap_eV": {"r²SCAN+rVV10": 3.32, "HSE06-D3(BJ)": 4.34}, "dipole_e_Å": 0.69, "other_bonds_since_the_reactants": "Ga118–C143, Ga125–Cl138 and F134–Al137 formed"}, {"state": "the path's start", "is": "a minimum", "energy_eV": -2.7, "lengths_Å": {"C139–Ga125": 1.94, "Al137–F130": 2.85, "Al137–C139": 3.12, "F130–Ga127": 2.08, "F130–Ga128": 1.86}, "stiff_vibrations_per_cm": [1426, 1461, 3030, 3122, 3165], "bonded_neighbours_Å": {"Ga125": "F109 1.90, F129 2.14, O102 1.93, O116 2.19, C139 1.94", "Ga127": "F131 1.84, F111 1.86, F130 2.08, O103 1.85, O114 1.86", "Ga128": "O113 1.83, O104 1.86, F130 1.86, F132 1.86, F112 2.08", "F130": "Ga128 1.86, Ga127 2.08", "Al137": "F112 1.90, F131 1.91, O116 1.91, C143 1.94, Cl138 2.32", "C139": "H140 1.09, H142 1.09, H141 1.09, Ga125 1.94"}, "bader_charges_e": {"Ga125": 1.77, "Ga127": 2.1, "Ga128": 2.1, "F130": -0.76, "Al137": 2.5, "C139": -0.34, "sum over the atoms from the gas": 0.83}, "gap_eV": {"r²SCAN+rVV10": 2.37, "HSE06-D3(BJ)": 3.33}, "dipole_e_Å": 0.11, "other_bonds_since_the_reactants": "F112–Al137, O116–Al137, Ga118–Cl138 and F131–Al137 formed, and Ga125–F131 parted"}, {"state": "the saddle", "is": "a saddle", "energy_eV": -2.61, "lengths_Å": {"C139–Ga125": 1.94, "Al137–F130": 2.35, "Al137–C139": 3.25, "F130–Ga127": 3.27, "F130–Ga128": 1.76}, "angles_deg": {"Al137–C139–Ga125": 78, "C139–Al137–F130": 130, "Ga127–F130–Al137": 71, "Ga128–F130–Al137": 115}, "imaginary_wavenumber_per_cm": 51, "stiff_vibrations_per_cm": [1434, 1455, 3058, 3152, 3167], "bonded_neighbours_Å": {"Ga125": "F109 1.90, F129 2.12, C139 1.94, O102 1.96, O116 2.10", "Ga127": "F131 1.79, F111 1.83, O114 1.79, O103 1.82", "Ga128": "F130 1.76, F132 1.87, F112 2.38, O113 1.80, O104 1.88", "F130": "Ga128 1.76, Al137 2.35", "Al137": "F112 1.88, F131 1.91, F130 2.35, C143 1.94, O116 1.99, Cl138 2.39", "C139": "H141 1.09, H140 1.09, H142 1.09, Ga125 1.94"}, "bader_charges_e": {"Ga125": 1.76, "Ga127": 2.05, "Ga128": 2.07, "F130": -0.75, "Al137": 2.5, "C139": -0.36}, "gap_eV": {"r²SCAN+rVV10": 1.94, "HSE06-D3(BJ)": 2.88}, "dipole_e_Å": -0.08, "other_bonds_since_the_reactants": "F112–Al137, O116–Al137, Ga118–Cl138 and F131–Al137 formed, and F112–Ga128 and Ga125–F131 parted"}, {"state": "the path's end", "is": "a minimum", "energy_eV": -2.85, "lengths_Å": {"C139–Ga125": 1.93, "Al137–F130": 1.84, "Al137–C139": 3.54, "F130–Ga127": 4.02, "F130–Ga128": 1.9}, "stiff_vibrations_per_cm": [1440, 1453, 3081, 3172, 3205], "bonded_neighbours_Å": {"Ga125": "F109 1.89, O102 1.93, O116 2.00, C139 1.93", "Ga127": "O114 1.78, O103 1.82, F131 1.80, F111 1.84", "Ga128": "F132 1.81, F130 1.90, F112 1.99, O113 1.81, O104 1.93", "F130": "Al137 1.84, Ga128 1.90", "Al137": "F130 1.84, F131 1.91, F112 2.25, C143 1.94, O116 2.09, Cl138 2.29", "C139": "H141 1.08, H140 1.08, H142 1.09, Ga125 1.93"}, "bader_charges_e": {"Ga125": 1.72, "Ga127": 2.05, "Ga128": 2.1, "F130": -0.81, "Al137": 2.52, "C139": -0.38}, "gap_eV": {"r²SCAN+rVV10": 2.1, "HSE06-D3(BJ)": 3.06}, "dipole_e_Å": -0.12, "other_bonds_since_the_reactants": "F112–Al137, O116–Al137, Ga118–Cl138 and F131–Al137 formed, and Ga125–F129 and Ga125–F131 parted"}, {"state": "the surface after the step", "is": "a minimum", "lengths_Å": {"C139–Ga125": 1.92}, "stiff_vibrations_per_cm": [1435, 1452, 3063, 3161, 3174], "bonded_neighbours_Å": {"Ga125": "O116 1.86, O102 1.93, C139 1.92, F109 1.94", "Ga127": "F131 1.72, F111 1.87, O114 1.82, O103 1.86", "Ga128": "F132 1.72, F112 1.87, O113 1.81, O104 1.88", "C139": "H141 1.09, H142 1.09, H140 1.09, Ga125 1.92"}, "bader_charges_e": {"Ga125": 1.69, "Ga127": 2.05, "Ga128": 2.05, "C139": -0.39}, "gap_eV": {"r²SCAN+rVV10": 3.12, "HSE06-D3(BJ)": 4.06}, "band_edges_from_the_vacuum_eV": {"r²SCAN+rVV10": {"highest_filled": -9.07, "lowest_empty": -5.95}, "HSE06-D3(BJ)": {"highest_filled": -9.71, "lowest_empty": -5.66}}, "dipole_e_Å": -0.36, "other_bonds_since_the_reactants": "Ga125–F129, Ga125–F131 and Ga126–F132 parted"}, {"state": "the leaving gas", "is": "a molecule of AlCH₃ClF", "lengths_Å": {"Al137–F130": 1.64}, "bonded_neighbours_Å": {"F130": "Al137 1.64", "Al137": "F130 1.64, C143 1.92, Cl138 2.09"}, "bader_charges_e": {"F130": -0.89, "Al137": 2.44}, "homo_lumo_gap_eV": {"r²SCAN+rVV10": 6.89, "HSE06-D3(BJ)": 7.41}}]}, "structures": {"about": "Positions in Å of the reacting groups and the atoms that hold them, with the vacuum along +z. The minima and saddles are r²SCAN+rVV10's. The slab is periodic in its plane, so two bonded atoms may be printed a cell apart.", "the path's start": "O102 4.32 0.12 13.83; O103 1.41 -0.01 13.61; O104 -1.45 -0.03 13.60; F109 5.88 2.11 14.79; F111 0.08 -2.30 14.73; F112 0.04 1.98 15.17; O113 -2.85 2.09 14.81; O114 2.92 -2.05 14.91; O116 2.61 2.11 15.06; Ga118 3.07 4.05 15.01; Ga125 4.47 1.05 15.51; Ga127 1.38 -1.04 15.15; Ga128 -1.66 0.78 15.26; F129 6.07 -0.23 16.17; F130 -0.34 -0.28 16.04; F131 2.02 0.12 16.43; F132 -2.95 -0.04 16.32; Al137 1.39 1.92 16.51; Cl138 1.56 4.22 16.73; C139 4.32 1.36 17.42; H140 4.13 0.42 17.95; H141 3.57 2.10 17.68; H142 5.29 1.76 17.72; C143 0.51 1.69 18.22; H144 0.25 0.66 18.46; H145 1.14 2.08 19.03; H146 -0.40 2.30 18.24", "the saddle": "O102 4.31 0.08 13.79; O103 1.47 -0.03 13.57; O104 -1.47 0.03 13.72; F109 5.81 2.09 14.78; F111 0.01 -2.00 14.96; F112 0.14 2.06 15.00; O113 -3.01 2.13 14.85; O114 3.09 -2.11 14.94; O116 2.63 2.06 15.09; Ga118 3.05 4.02 15.04; Ga125 4.41 1.03 15.51; Ga127 1.60 -1.12 15.03; Ga128 -1.87 0.83 15.36; F129 5.89 -0.38 16.09; F130 -0.69 0.57 16.64; F131 1.72 0.04 16.40; F132 -3.19 -0.07 16.34; Al137 1.25 1.88 16.51; Cl138 1.44 4.26 16.62; C139 4.30 1.24 17.43; H140 3.93 0.34 17.92; H141 3.68 2.10 17.70; H142 5.32 1.44 17.76; C143 1.02 1.84 18.43; H144 0.95 0.83 18.83; H145 1.80 2.39 18.97; H146 0.07 2.35 18.66", "the path's end": "O102 4.29 0.08 13.71; O103 1.48 -0.05 13.52; O104 -1.42 0.07 13.73; F109 5.69 2.06 14.80; F111 0.01 -2.09 14.88; F112 0.01 2.05 14.74; O113 -3.04 2.17 14.91; O114 3.06 -2.07 14.94; O116 2.54 2.00 15.13; Ga118 2.94 3.98 15.05; Ga125 4.24 0.99 15.41; Ga127 1.56 -1.11 15.00; Ga128 -1.63 1.10 15.34; F129 6.62 0.01 16.42; F130 -0.67 1.65 16.89; F131 1.04 0.04 16.29; F132 -2.44 -0.20 16.29; Al137 1.14 1.91 16.68; Cl138 1.18 4.19 16.55; C139 4.10 0.01 17.07; H140 4.58 -0.95 16.94; H141 3.07 -0.11 17.38; H142 4.64 0.57 17.83; C143 1.84 1.80 18.48; H144 1.82 0.81 18.94; H145 2.85 2.20 18.57; H146 1.20 2.45 19.09"}, "notes_on_the_results": {"doubts": ["At the path's start Al137–C139 parted already. No saddle was located for that, and one may lie higher."]}, "run_times": ["search for a molecule's low forms with the learned potential OrbMol-v2, 2 runs (7 to 10 atoms): 16 to 21 s each on 8 vCPUs (AMD EPYC).", "search for the step's paths with the learned potential PET-MAD and D3(BJ) (146 atoms): 9,645 s on 16 vCPUs (AMD EPYC).", "r²SCAN+rVV10 relaxation, with the learned potential PET-MAD choosing the steps, 10 runs (136 to 146 atoms): 41 to 196 s each on 16 vCPUs (AMD EPYC, Intel Xeon).", "r²SCAN+rVV10 single point, with a search for lower electronic states, 13 runs (136 to 146 atoms): 73 to 150 s each on 16 vCPUs (AMD EPYC, Intel Xeon 6975P-C).", "r²SCAN+rVV10 relaxation of a molecule in the DFT code, with the learned potential PET-MAD choosing the steps, 3 runs (7 to 10 atoms): 19 to 35 s each on 8 vCPUs (AMD EPYC).", "r²SCAN+rVV10 single point of a molecule in the DFT code, with a search for lower electronic states, 5 runs (7 to 10 atoms): 25 to 54 s each on 8 vCPUs (AMD EPYC).", "r²SCAN+rVV10 search for saddles and their ends in the DFT code, with the learned potential PET-MAD choosing the steps, 3 runs (146 atoms): 684 to 1,791 s each on 16 vCPUs (AMD EPYC).", "rev-vdW-DF2 single point of a molecule in the DFT code, with a search for lower electronic states, 4 runs (7 to 10 atoms): 18 to 37 s each on 8 vCPUs (AMD EPYC).", "RPBE single point of a molecule in the DFT code, with a search for lower electronic states, 4 runs (7 to 10 atoms): 11 to 24 s each on 8 vCPUs (AMD EPYC).", "HSE06-D3(BJ) single point of a molecule in the DFT code, with a search for lower electronic states, 4 runs (7 to 10 atoms): 32 to 48 s each on 8 vCPUs (AMD EPYC).", "ωB97M-V single point of a molecule in the DFT code, with a search for lower electronic states, 2 runs (7 to 10 atoms): 50 to 93 s each on 8 vCPUs (AMD EPYC).", "rev-vdW-DF2 single point, with a search for lower electronic states, 5 runs (136 to 146 atoms): 44 to 280 s each on 16 vCPUs (AMD EPYC, Intel Xeon, Intel Xeon Platinum 8488C).", "RPBE single point, with a search for lower electronic states, 5 runs (136 to 146 atoms): 32 to 83 s each on 16 vCPUs (AMD EPYC, Intel Xeon 6975P-C).", "HSE06-D3(BJ) single point, with a search for lower electronic states, 3 runs (136 to 139 atoms): 14 to 20 s each on one H200.", "ωB97M-V single point, with a search for lower electronic states, 3 runs (136 to 146 atoms): 35 to 51 s each on one H100.", "rev-vdW-DF2 single points on 4 structures in the DFT code, with a search for lower electronic states (146 atoms): 373 s on 16 vCPUs (Intel Xeon).", "RPBE single points on 4 structures in the DFT code, with a search for lower electronic states (146 atoms): 194 s on 16 vCPUs (AMD EPYC).", "HSE06-D3(BJ) single points on 4 structures in the DFT code, with a search for lower electronic states (146 atoms): 77 s on one H100.", "ωB97M-V single points on 4 structures in the DFT code, with a search for lower electronic states (146 atoms): 149 s on one H200.", "r²SCAN+rVV10 force constants by finite differences in the DFT code, 7 runs (136 to 146 atoms): 259 to 1,161 s each on 16 vCPUs (AMD EPYC, AMD EPYC 9755, Intel Xeon).", "r²SCAN+rVV10 force constants by finite differences in the DFT code, 2 runs (7 to 10 atoms): 64 to 198 s each on 8 vCPUs (AMD EPYC).", "HSE06-D3(BJ) single point, with a search for lower electronic states, 2 runs (146 atoms): 23 to 25 s each on one H100.", "ωB97M-V single point, with a search for lower electronic states, 2 runs (136 to 139 atoms): 33 to 46 s each on one H200.", "search for low forms with the learned potential PET-MAD and D3(BJ) (139 atoms): 1,985 s on 16 vCPUs (AMD EPYC).", "r²SCAN+rVV10 relaxation of a molecule in the DFT code, with the learned potential OrbMol-v2 choosing the steps, 2 runs (7 to 10 atoms): 19 to 20 s each on 16 vCPUs (AMD EPYC).", "a run of the DFT code that needed more memory, 2 runs (7 to 10 atoms): 33 to 47 s each on 8 vCPUs (AMD EPYC).", "ωB97M-V single point of a molecule in the DFT code, with a search for lower electronic states, 2 runs (7 to 10 atoms): 16 to 17 s each on one H200."]}